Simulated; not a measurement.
{"material": "amorphous Ti₄₇Si₃₁Nb₂₂ oxide", "nominal_atomic_percent": {"Nb": 7.07, "O": 67.85, "Si": 9.97, "Ti": 15.11}, "how_its_cells_were_made": "The learned potential PET-MAD-S 1.6 cooled 6 melts of about 100 atoms (starting temperature 3600 to 4000 K) at 79 to 87 K/ps, with its pressure corrected to DFT's, to 45% of their starting temperature, and then to 300 K in a few ps. VASP, in r²SCAN+rVV10 without spin, then relaxed each glass's atoms and volume at 0 K. Springs kept the hot anions from pairing. So fast a quench leaves more disorder than a real glass has, and the composition may really crystallise or unmix.", "cells": 6, "density": {"method": "The volume that VASP's r²SCAN+rVV10 gave after the learned potential's quench.", "known_error": "It was 4% from the measured density (root mean square) in 45 oxide glasses and dense films.", "g_per_cm3": 3.42}, "thermal_conductivity": {"method": "Calculated by the harmonic theory of Allen and Feldman, in r²SCAN+rVV10 without spin, by our plane-wave PAW DFT code. That relaxed each cell's atoms again at its volume, to 0.003 eV/Å, and found its force constants by perturbation theory, at 500 eV and Γ. They were interpolated to 4×4×4 wavevectors, with the long-ranged forces of the Born charges. A mode's diffusivity sums its couplings to the others by the heat flux, and we gave that sum's delta function a Gaussian's standard deviation of 1.2 to 1.3 meV, which is four spacings of the lower half of the modes. The modes have Bose–Einstein statistics, and the structure is frozen at every temperature. Anharmonicity, the long free paths of sound waves, any electrons' heat and a film's interfaces are left out.", "known_error": "It usually reads low, and it failed its check on films. For about 55 bulk oxide glasses at room temperature, it gave a median 0.8 of the measured value, and 0.65 to 1.1 for eight in ten. About a quarter of those were measured as diffusivities, which we multiplied by our own heat capacities. For 19 oxide and nitride films the median was 0.8 too, but that range was 0.5 to 1.6, and it predicted the changes between one laboratory's films no better than assuming none. In–Zn and In–Ga–Zn oxides read 0.45 to 0.75, and no oxide of Hf or Zr could be checked. Other temperatures are nearly unchecked, and the cold values can be much lower still, as Si₃N₄'s was at 100 K.", "numerical_tests": "In tests on three to fourteen oxide cells each, other k-points, a higher cutoff or HSE06 moved the value at 300 K by under 2%. Twice the atoms moved Al₂O₃'s by 2%, and SiO₂'s by −1 ± 8%. VASP's force constants, with our own sum, agreed within 3% in two cells.", "cautions": ["Some of these results are doubtful; see the notes after them."], "at_300_k_w_per_m_k": 0.895, "its_standard_error_over_the_cells": 0.01, "by_cell_at_300_k_w_per_m_k": {"1": 0.92, "2": 0.922, "3": 0.893, "4": 0.851, "5": 0.916, "6": 0.869}, "thermal_diffusivity_at_300_k_mm2_per_s": 0.42, "by_temperature_w_per_m_k": {"100 K": 0.441, "150 K": 0.612, "200 K": 0.735, "250 K": 0.826, "300 K": 0.895, "400 K": 0.988, "500 K": 1.04, "600 K": 1.08}, "notes_on_the_results": {"cautions": ["In cell 5, some interpolated modes away from Γ are imaginary, and are left out."]}}, "minimum_thermal_conductivity": {"method": "Cahill and Pohl's formula, for comparison, with the speeds of sound from Voigt's averages of VASP's r²SCAN+rVV10 elastic constants. For those a learned potential proposed how the ions follow a strain.", "known_error": "For about 75 oxides and nitrides, the value at 300 K was a median 1.0 times the measured one, and 0.7 to 1.6 for eight in ten. Such cells' Young's moduli average about a fifth under the measured ones, so the speeds are probably a tenth low.", "longitudinal_and_transverse_speeds_km_per_s": [5.32, 3.01], "at_300_k_w_per_m_k": 0.99, "at_high_temperature_w_per_m_k": 1.1}, "thermodynamics": {"method": "Our harmonic sums over the same r²SCAN+rVV10 modes of our DFT code, at constant volume.", "known_error": "They weren't checked against measurements. They leave out anharmonicity, expansion, the glass transition and the configurational entropy.", "heat_capacity_j_per_g_k": {"100 K": 0.236, "150 K": 0.369, "200 K": 0.475, "250 K": 0.559, "300 K": 0.624, "400 K": 0.714, "500 K": 0.771, "600 K": 0.807}, "vibrational_entropy_at_300_k_j_per_k_and_mole_of_atoms": 16.9, "zero_point_energy_mev_per_atom": 83.1}, "vibrations": {"method": "Our sums over the same harmonic r²SCAN+rVV10 modes and Allen–Feldman diffusivities of our DFT code, with the cells pooled. A participation ratio is 1 where all atoms share a mode's energy equally.", "known_error": "They weren't checked against measurements. In four cells of various glasses, VASP's wavenumbers agreed within about 5 cm⁻¹ (root mean square). So small a cell describes the lowest band poorly, and overstates a localised mode's participation ratio.", "columns": ["per cent of the modes", "their mean diffusivity in mm²/s", "per cent of the conductivity at 300 K", "their mean participation ratio at Γ", "per cent of the infrared intensity at Γ, by the Born charges of every cell"], "by_wavenumber_per_cm": {"0 to 100": [6.5, 0.779, 17.5, 0.38, 0.4], "100 to 200": [15.0, 0.552, 27.6, 0.46, 2.6], "200 to 300": [16.4, 0.425, 21.5, 0.46, 7.4], "300 to 400": [14.1, 0.317, 12.3, 0.43, 12.0], "400 to 500": [11.5, 0.27, 7.5, 0.36, 14.0], "500 to 600": [8.8, 0.278, 4.9, 0.29, 12.7], "600 to 700": [8.1, 0.278, 3.7, 0.28, 13.5], "700 to 800": [5.2, 0.288, 1.9, 0.22, 10.8], "800 to 900": [4.1, 0.301, 1.3, 0.19, 9.8], "900 to 1000": [5.1, 0.271, 1.1, 0.17, 10.1], "1000 to 1100": [4.1, 0.275, 0.7, 0.13, 4.9], "1100 to 1200": [1.1, 0.117, 0.1, 0.04, 1.6], "1200 to 1300": [0.1, 0.042, 0.0, 0.02, 0.1]}}, "dielectric_response": {"method": "Perturbation theory in r²SCAN+rVV10 by our DFT code, on a shifted 2×2×2 mesh, with the ions' part from the harmonic modes at Γ. One soft mode can dominate that part in a cell, so these are medians over every cell.", "known_error": "These weren't themselves checked against measurements. In 356 oxide cells both constants were a median 2% above those of a method in VASP, whose static constant erred by about 25% against measured oxides. That one was 1.6 to 1.8 times too high for five of nine films with much La or Zr, and only 0.4 to 0.6 of the four highest measured constants, those of Nb₂O₅, SrTa₂O₆, LaLuO₃ and a bismuth borate.", "electronic_dielectric_constant": 3.94, "static_dielectric_constant": 15.7, "mean_born_charges_e": {"Nb": 5.73, "O": -2.27, "Si": 4.01, "Ti": 4.84}}, "run_times": ["r²SCAN+rVV10 relaxation, perturbation theory with a field and Allen–Feldman sums in our DFT code, 6 runs (96 to 103 atoms): 412 to 637 s each on 16 vCPUs (AMD EPYC)."]}